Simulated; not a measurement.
{"formula": "CaS2O6", "space_group": "R3", "property": "electric field gradients and quadrupole couplings", "method": {"name": "r²SCAN+rVV10", "program": "dft", "known_error": "In our tests on 74 crystals, 83 quadrupole couplings of various elements lay typically 10% from the measured ones, and within 25% four times in five, though small ones can be far off."}, "notes": ["The gradients are for atoms at rest. Vzz is the tensor's principal value of largest size. A coupling is the size of eQVzz/h, for the isotope's tabulated quadrupole moment Q (Stone, IAEA, INDC(NDS)-0833, 2021). A site's number counts its element's sites in the structure's order.", "The remaining notes are on the crystal's structure and ground state.", "The gap in r²SCAN+rVV10 is typically 20 to 30% too narrow, by our tests."], "values": {"sites": {"Ca": {"Vzz_1e21_V_per_m2": -1.16, "asymmetry": 0.0, "isotope": "43Ca", "quadrupole_coupling_size_MHz": 1.15, "highest_NQR_line_MHz": 0.246}, "S1": {"Vzz_1e21_V_per_m2": -0.199, "asymmetry": 0.0, "isotope": "33S", "quadrupole_coupling_size_MHz": 0.334, "highest_NQR_line_MHz": 0.167}, "S2": {"Vzz_1e21_V_per_m2": -0.195, "asymmetry": 0.0, "isotope": "33S", "quadrupole_coupling_size_MHz": 0.328, "highest_NQR_line_MHz": 0.164}, "O1": {"Vzz_1e21_V_per_m2": 12.2, "asymmetry": 0.27, "Vzz_axis": "towards a neighbouring S", "isotope": "17O", "quadrupole_coupling_size_MHz": 7.56, "highest_NQR_line_MHz": 2.24}, "O2": {"Vzz_1e21_V_per_m2": 12.2, "asymmetry": 0.27, "Vzz_axis": "towards a neighbouring S", "isotope": "17O", "quadrupole_coupling_size_MHz": 7.56, "highest_NQR_line_MHz": 2.24}}}, "structure": {"cell": {"a": 5.571, "c": 16.644}, "sites": [["Ca", "3a", 0, 0, 0], ["S", "3a", 0, 0, 0.2693], ["S", "3a", 0, 0, 0.398], ["O", "9b", 0.1252, 0.3829, 0.0853], ["O", "9b", 0.1269, 0.7446, 0.9153]], "relaxed_in": "r²SCAN+rVV10", "starting_structure": "a calculated one from the Alexandria database"}, "ground_state": {"method": "r²SCAN+rVV10", "program": "dft", "energy_above_hull_meV_per_atom": 121, "magnetic_order": "none"}, "notes_on_the_results": {"notes": ["By Löwdin's projections, O1's p orbital along the axis of Vzz holds 1.45 electrons, and the two across it 1.76 each on average; O2's p orbital along the axis of Vzz holds 1.45 electrons, and the two across it 1.76 each on average. These counts move charge from anions to cations, so they compare only between sites with like neighbours, and to about 0.03 electron. In our tests such counts followed large changes of a gradient, but not always those of about 10%."]}, "run_times": {"this_property": ["r²SCAN+rVV10 single point with electric field gradients (9 atoms, 320 k-points): 22 s on 4 vCPUs (AMD EPYC).", "r²SCAN+rVV10 single point (9 atoms, 320 k-points): 26 s on 4 vCPUs (AMD EPYC).", "Together these used 3.2 vCPU-minutes."]}}